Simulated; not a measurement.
{"formula": "SiAs2", "space_group": "Pa-3", "property": "relaxed structure and ground state", "method": {"name": "r²SCAN+rVV10", "program": "dft", "in_general": "The crystal is relaxed with density functional theory in a plane-wave PAW code, using r²SCAN+rVV10, with spin. That is r²SCAN, a meta-GGA functional, with the nonlocal rVV10 term for dispersion forces. DFT starts from a learned potential's guess (PET-MAD or PET-OMat) where that lies near the starting structure, and from the starting structure too where the guess goes far. A few collinear magnetic orders are tried wherever a moment survives, and the relaxation keeps the starting symmetry unless such an order lowers it. All this is at 0 K, for perfectly ordered crystals, without zero-point energy, spin–orbit coupling or a Hubbard U."}, "values": {"volume_Å3_per_atom": 18.33, "density_g_per_cm3": 5.37, "formation_energy_eV_per_atom": 0.002, "cohesive_energy_eV_per_atom": 3.64, "band_gap_eV": 0.0, "magnetic_order": "none"}, "structure": {"cell": {"a": 6.036}, "sites": [["Si", "4a", 0, 0, 0], ["As", "8c", 0.3851, 0.3851, 0.3851]], "relaxed_in": "r²SCAN+rVV10", "starting_structure": "a calculated one from the Materials Project", "before_relaxation": {"space_group": "Pa-3", "cell": {"a": 6.104}, "sites": [["Si", "4a", 0, 0, 0], ["As", "8c", 0.3843, 0.3843, 0.3843]]}}, "notes_on_the_results": {"notes": ["Relaxed SiAs₂: space group Pa-3, 12 atoms in the primitive cell, 18.33 Å³ per atom, 5.37 g/cm³", "Neighbours: Si has 6 As at 2.52 Å [SiAs₆ octahedron, angles 86 to 94°]. As has 1 As at 2.40 Å and 3 Si at 2.52 Å.", "Formation energy: 0.002 eV per atom, from Si (space group Fd-3m) and grey As (space group R-3m).", "Magnetism: no moments survive from a start with parallel spins.", "Band gap (r²SCAN+rVV10): none, so it is a metal. Its electrons could fill whole bands, but these overlap the next by at least 0.76 eV. The density of states at the Fermi level, averaged over about 0.1 eV, is 0.15 per eV per atom."]}, "run_times": {"this_calculation": ["r²SCAN+rVV10 single point, 4 runs (12 atoms): from 4 s (128 k-points, light settings) to 8 s (432 k-points) on 4 vCPUs (AMD EPYC), summing to 25 s.", "r²SCAN+rVV10 relaxation (12 atoms, 250 k-points, 5 steps): 13 s on 16 vCPUs (Intel Xeon).", "r²SCAN+rVV10 single point with band energies (12 atoms, 250 k-points, bands at 69 k-points): 18 s on 16 vCPUs (AMD EPYC).", "Together these used 9.9 vCPU-minutes."]}}